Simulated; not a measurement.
{"formula": "Sr2EuMoO6", "space_group": "P2_1/c", "property": "Bader charges", "method": {"name": "r²SCAN, with Bader's analysis of the density", "program": "our DFT code", "known_error": "In our tests on over 100 crystals, our DFT code's and VASP's mean charges of an element differed by 0.01 e in the median, and by about 0.3 e at most, in perchlorates, where our DFT code's match a calculation with all the electrons."}, "notes": ["A Bader charge is not an oxidation state: in a salt it's usually smaller, and in an alloy it also counts how the atoms share the space.", "Our own script averages the atoms' charges, and gives any maximum of the density on a bond between two like atoms of a non-metal or metalloid to those atoms.", "Electrons between the atoms, as in an electride, count as an atom's unless the density has a maximum there.", "The remaining notes are on the crystal's structure and ground state.", "r²SCAN can make the volume of a compound of divalent Eu 5% too small. It also binds trivalent Eu too weakly, by about 0.6 eV for each Eu atom beyond its usual error, in our test against measurement.", "r²SCAN can choose the wrong magnetic order in a metal."], "caution": "The crystal's structure or ground state is in some doubt; see the notes after the results.", "structure": {"cell": {"a": 5.817, "b": 5.959, "c": 10.091, "beta": 124.82}, "sites": [["Sr", "4e", 0.261, 0.0464, 0.749], ["Eu", "2a", 0, 0, 0], ["Mo", "2d", 0.5, 0, 0.5], ["O", "4e", 0.1851, 0.0317, 0.2757], ["O", "4e", 0.2749, 0.6845, 0.0444], ["O", "4e", 0.3739, 0.2309, 0.0526]], "relaxed_in": "r²SCAN", "starting_structure": "a calculated one from the Open Quantum Materials Database"}, "values": {"mean_charges_e": {"Sr": 1.62, "Eu": 1.81, "Mo": 2.75, "O": -1.3}, "mean_basin_volumes_Å3": {"Sr": 16.7, "Eu": 15.8, "Mo": 8.8, "O": 14.3}}, "ground_state": {"method": "r²SCAN", "program": "our DFT code", "energy_above_hull_meV_per_atom": 0, "magnetic_order": "ferromagnetic"}, "notes_on_the_results": {"notes": ["The remaining notes are on the crystal's structure and ground state.", "Its Eu has a moment of about 6 μB, which marks it as trivalent, or nearly so. The real trivalent ion has no moment in its ground state, since its orbital moment, which is left out here, cancels its spin. r²SCAN also puts its one empty majority-spin 4f level at or just above the Fermi level, which closes any real gap or makes it far too narrow.", "r²SCAN puts europium's filled 4f states too high, which often closes a gap, and then makes its magnetic order unreliable. In that functional the crystal's electrons nearly fill whole bands, so the real one may well be a semiconductor."]}, "run_times": {"this_property": ["Our DFT code, r²SCAN single point with Bader charges (20 atoms, 336 k-points, spin-polarised): 2.7 min on 16 vCPUs (AMD EPYC)."]}}